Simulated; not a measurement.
{"formula": "Mg2Zn3Ga3", "space_group": "Pmmm", "property": "plasma frequency and Fermi velocity", "method": {"name": "r²SCAN", "program": "The DFT code and BoltzTraP2 26.3.1", "known_error": "In our tests on 28 metals, its plasma frequencies missed the measured ones by 13% in the median and were mostly too high, most of all in the magnets Fe and FeSn, at 1.7 and 2.6 times the measured."}, "notes": ["BoltzTraP2 interpolated the bands from 4649 irreducible k-points. The sums over the Fermi surface are at 300 K, without spin–orbit coupling. The plasma frequency is Drude's, unscreened. All electrons are taken to have one mean free path λ, which isn't calculated. Correlations that make electrons heavier are left out."], "structure": {"cell": {"a": 4.037, "b": 4.038, "c": 8.135}, "sites": [["Mg", "2q", 0, 0, 0.2479], ["Zn", "1b", 0.5, 0, 0], ["Zn", "1e", 0, 0.5, 0], ["Zn", "1g", 0, 0.5, 0.5], ["Ga", "1d", 0.5, 0, 0.5], ["Ga", "2t", 0.5, 0.5, 0.2394]], "relaxed_in": "r²SCAN", "starting_structure": "a calculated one from the Alexandria database"}, "values": {"plasma_frequency_eV": 9.45, "rms_fermi_velocity_1e5_m_per_s": 13.7, "resistivity_times_mean_free_path_1e-16_ohm_m2": 7.88, "lowest_plasma_frequency_eV": 9.35, "highest_plasma_frequency_eV": 9.58, "resistivity_times_mean_free_path_along_best_axis_1e-16_ohm_m2": 7.7, "resistivity_times_mean_free_path_along_worst_axis_1e-16_ohm_m2": 8.05}, "ground_state": {"method": "r²SCAN", "program": "dft", "energy_above_hull_meV_per_atom": 80, "magnetic_order": "none"}, "notes_on_the_results": {"notes": ["The plasma frequency is 9.58 eV along b, 9.41 along c and 9.35 along a, with a root mean square of 9.45. On their own k-mesh, these sums have 0.30 states per eV and atom at the Fermi level.", "The resistivity times λ is 7.70 × 10⁻¹⁶ Ω m² along b, 7.90 along c and 8.05 along a, with a harmonic mean of 7.88."]}, "run_times": {"this_property": ["r²SCAN single point with band energies (8 atoms, 320 k-points, bands at 107 k-points): 18 s on 4 vCPUs (AMD EPYC).", "r²SCAN single point with band energies, 12 runs (8 atoms, 320 k-points): from 6 s (bands at 272 k-points) to 16 s (bands at 1,163 k-points) on 16 vCPUs (AMD EPYC), summing to 2.3 min.", "BoltzTraP2, band interpolation and Boltzmann transport, 4 runs (8 atoms, 8 bands): from 21 s (661 irreducible k-points) to 39 s (1,728 irreducible k-points) on 4 vCPUs (AMD EPYC), summing to 1.8 min.", "BoltzTraP2, band interpolation and Boltzmann transport (8 atoms, 8 bands, 4,649 irreducible k-points): 91 s on 32 vCPUs (AMD EPYC).", "Together these used 94 vCPU-minutes."]}}